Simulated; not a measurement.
{"property": "core-level binding energies and their shifts (XPS)", "surface": "bare Ru(0001)", "species": "Hf(NEt2)4 (tetrakis(diethylamido)hafnium), adsorbed whole. Its Hf is bonded to 2 Ru of the surface; 3 of its N are each bonded to 1 Ru of the surface; 4 of its H are each bonded to 1 Ru of the surface.", "structure_from": "r²SCAN+rVV10 in our DFT code relaxed it, after a search with a learned potential. It's the lowest structure found in which the adsorbate stays whole, and its reactions, which may lead lower, weren't searched for. In that functional it lies at -3.35 eV from the clean slab and the free adsorbate.", "series": ["Core levels after adsorption of compounds of Hf on bare Ru(0001), changing the ligands", "Core levels after adsorption of Hf(NEt2)4 on the close-packed faces of bare metals, changing the metal", "Core levels after adsorption of Hf(NEt2)4 on the metals, nitrides and oxides that meet in selective deposition, changing the surface", "Core levels after adsorption of Hf(NEt2)4 on Ru(0001), changing how the surface is ended"], "slab": "The slab was cut from the bulk crystal, with 4 atomic layers. The lowest 2 are held at the bulk's places. Its pattern was then repeated in a wider cell. Here its cell has 100 Ru, Hf, 16 C, 4 N and 40 H in all, on 1.57 nm², which makes 0.63 of the added species per nm².", "definition": "A binding energy is the energy that takes one electron out of that atom's core shell, with the other electrons relaxed and the nuclei held, as in the main line of an X-ray photoelectron spectrum (XPS). It counts from the Fermi level. For a shift from a gas, the clean face's work function is added. A shift is this line less the other, so that a positive one is a higher binding energy. Its initial-state part is the change in the depth of the shell's Kohn–Sham level without a hole, and its final-state part is the rest, which is negative where the hole is better screened. Satellites, multiplets and vibrations are left out.", "method": "Plane-wave PAW DFT in VASP 6.6.1, in r²SCAN, RPBE and PBEsol, all on that one structure, with a cutoff of 450 eV, real-space projectors, Gaussian smearing of 0.15 eV, a shifted 3×3 mesh, and the Coulomb kernel cut off across the vacuum. The PAW files are Ru, Hf_sv_GW, C, N_GW and H. Each energy is the difference of two self-consistent total energies, with and without the hole (ΔSCF). The hole is spherical and has no spin, and the rest of the core is frozen. The runs have no spin. The electron goes to the Fermi level. Our own classical correction, for a charge and its mirror image with the calculated dipole, takes out the repulsion of the hole's periodic images. Charges are Bader's, from critic2, and count the hole's own. They're only a rough guide to a shift, since a hole makes its atom's basin swell, and the border between two atoms of one element moves easily. So a species' gain of Bader electrons overstates what the hole draws from the slab, most of all where its atom is bonded to the surface. A bond here is a distance within about 0.4 Å of the sum of two covalent radii.", "scale": "The calculation gives only differences, so each functional is made to match one measured line of each element, which no shift depends on: Hf 4f7/2 at 14.2 eV from the Fermi level in hafnium (as given by the X-Ray Data Booklet); N 1s at 405.52 eV in NH3 gas (as given by Jana and Herbert, 2023); C 1s at 290.84 eV in CH4 gas (as given by Wang and Chong, 2025); Ru 3d5/2 at 280 eV from the Fermi level in ruthenium (as given by the X-Ray Data Booklet).", "known_errors": "Our lab check was on faces of metals, clean and with atoms or small molecules. r²SCAN missed 19 measured shifts of the substrate's own top atoms by 0.07 eV on average, or 20% of their mean size (RPBE by 0.06 eV and PBEsol by 0.06 eV), and by 0.1 at most, and had the right sign in 15 of the 15 of 0.2 eV or more. It missed 34 binding energies by 0.20 eV on average, or 0.05% (RPBE by 0.26 eV and PBEsol by 0.27 eV), and by 0.7 at most. In a change of those from one species or surface to another it missed by 0.29 eV, or 23% of the changes' mean size. That met our own marks. It had no case like this one, with such a species on this sort of substrate, so these values' errors may be larger. A transition metal's own line in a compound is less sure: r²SCAN missed 6 measured shifts of Ti, Cr, Fe and Co between gases by 0.45 eV on average, or 18% (HSE06 by 0.30 eV). The scale of Hf is set in a metallic crystal, and carries over to other materials less well. On such scales r²SCAN's binding energies of gases were off from measurements by -0.1 to +0.1 eV for Sn, -1.2 to -0.3 eV for Ti, -1.1 to -0.3 eV for Cr, +0.3 to +0.4 eV for Fe and +0.2 to +0.9 eV for Co (at most 0.3%), and no other element was tested. A distance between such a line and another element's has that error too, and shifts between like compounds should be surer. On the molecules by which we chose the PAW files, r²SCAN's shifts differed on average from those of all-electron PySCF, whose whole core relaxes, by 0.04 eV for Hf (2%; 3 molecules; 0.25 eV in the final-state part alone), 0.04 eV for N (1%; 8 molecules; 0.02 eV in the final-state part alone), 0.05 eV for C (1%; 10 molecules; 0.03 eV in the final-state part alone) and 0.34 eV for Ru (5%; 3 molecules; 0.07 eV in the final-state part alone). In tests on Al, Cu or Ru, a line moved by 0.02 eV on average and 0.07 at most with the holes twice as far apart, at the same coverage (6 holes, in PBEsol); by 0.01 eV on average and 0.02 at most with a finer k-mesh (6 holes, in PBEsol); by 0.04 eV on average and 0.14 at most with a cutoff of 600 eV and exact projectors (6 holes, in r²SCAN). At the top of a tall species the holes' distance moved one by 0.11 eV. No thicker slab of a metal was tested. No shift of a surface species from a free molecule was checked against measurements, and such a one also has the error of the face's vacuum level. The lines are for this coverage, and include the field of the species in the other cells. In three PBEsol tests outside metals, a quarter of the coverage moved a line by 0.14 to 0.37 eV, or 14 to 27% of the species' change to the vacuum level. A line also depends on its structure: bonds 0.02 Å shorter moved one molecule's Hf 4f by 0.22 eV.", "substrate": {"about": "Its own lines are of a hole in a supercell of 96 atoms of the bulk crystal, at the slab's calculated lattice. The scales' crystals have lattices of their own, so even a pure metal's line can differ a little from the one that sets its scale.", "binding_energy_eV": {"Ru 3d5/2": {"r²SCAN": 279.99, "RPBE": 280.0, "PBEsol": 279.99}}, "clean_face's_work_function_eV": {"r²SCAN": 5.05, "RPBE": 4.87, "PBEsol": 5.17}, "work_function_with_the_species_in_r²SCAN_eV": 3.26}, "lines": [{"line": "Hf 4f7/2", "atom": "Hf1", "which_is": "Hf in Hf(NEt2)4, bonded to 4 N, and to 2 Ru of the surface", "atoms_like_it_with_itself": 1, "bond_lengths_ang": {"N": [2.13, 2.15, 2.16, 2.18], "surface Ru": [2.84, 2.92]}, "height_over_the_clean_face's_outermost_heavy_atom_ang": 2.6, "binding_energy_eV": {"r²SCAN": 15.3, "RPBE": 15.17, "PBEsol": 15.04}, "shifts": [{"from": "free Hf(NEt2)4's Hf bonded to 4 N", "eV": {"r²SCAN": 0.29, "RPBE": 0.2, "PBEsol": 0.44}, "initial-state_part_in_r²SCAN_eV": 2.52, "final-state_part_in_r²SCAN_eV": -2.23}], "in_r²SCAN": {"bader_charge_without_and_with_the_hole_e": [2.2, 1.99], "species'_gain_of_bader_electrons_with_the_hole": 0.97, "correction_for_the_hole's_images_already_included_eV": 0.0}}, {"line": "N 1s", "atom": "N2", "which_is": "N in Hf(NEt2)4, bonded to 2 C and Hf, and to Ru of the surface", "atoms_like_it_with_itself": 3, "bond_lengths_ang": {"C": [1.46, 1.48], "Hf": [2.16], "surface Ru": [2.27]}, "height_over_the_clean_face's_outermost_heavy_atom_ang": 2.4, "binding_energy_eV": {"r²SCAN": 398.51, "RPBE": 398.53, "PBEsol": 398.67}, "shifts": [{"from": "free Hf(NEt2)4's N bonded to 2 C and Hf", "eV": {"r²SCAN": 1.01, "RPBE": 0.92, "PBEsol": 1.11}, "initial-state_part_in_r²SCAN_eV": 3.14, "final-state_part_in_r²SCAN_eV": -2.13}], "in_r²SCAN": {"bader_charge_without_and_with_the_hole_e": [-1.21, -1.19], "species'_gain_of_bader_electrons_with_the_hole": 0.64, "range_of_the_like_atoms'_initial-state_shifts_from_this_one_eV": [-0.06, 0.02], "correction_for_the_hole's_images_already_included_eV": -0.01}}, {"line": "C 1s", "atom": "C3", "which_is": "C in Hf(NEt2)4, bonded to 2 H, N and C", "atoms_like_it_with_itself": 8, "bond_lengths_ang": {"H": [1.1, 1.1], "N": [1.49], "C": [1.52]}, "height_over_the_clean_face's_outermost_heavy_atom_ang": 2.9, "binding_energy_eV": {"r²SCAN": 285.57, "RPBE": 285.52, "PBEsol": 285.49}, "shifts": [{"from": "free Hf(NEt2)4's C bonded to 2 H, N and C (the mean of 8 such atoms, at 290.67 eV in r²SCAN, which lie from 290.57 to 290.90)", "eV": {"r²SCAN": -0.05, "RPBE": -0.19, "PBEsol": -0.02}, "initial-state_part_in_r²SCAN_eV": 2.03, "final-state_part_in_r²SCAN_eV": -2.08}], "in_r²SCAN": {"bader_charge_without_and_with_the_hole_e": [0.3, -0.78], "species'_gain_of_bader_electrons_with_the_hole": 0.57, "range_of_the_like_atoms'_initial-state_shifts_from_this_one_eV": [-0.36, 0.3], "correction_for_the_hole's_images_already_included_eV": -0.01}}, {"line": "N 1s", "atom": "N4", "which_is": "N in Hf(NEt2)4, bonded to 2 C and Hf", "atoms_like_it_with_itself": 1, "bond_lengths_ang": {"C": [1.46, 1.46], "Hf": [2.13]}, "height_over_the_clean_face's_outermost_heavy_atom_ang": 4.7, "doubt": "With a hole in every cell the work function is under 2 eV, so the species probably draws too many electrons. In one such test, putting the holes twice as far apart cut those by 30%, and the line by 0.11 eV. The hole draws much of an electron from the slab, although it lies over 4 Å above the surface. That state may be weak in a spectrum, whose main line would then lie higher.", "binding_energy_eV": {"r²SCAN": 397.8, "RPBE": 397.79, "PBEsol": 397.93}, "shifts": [{"from": "free Hf(NEt2)4's N bonded to 2 C and Hf", "eV": {"r²SCAN": 0.3, "RPBE": 0.18, "PBEsol": 0.37}, "initial-state_part_in_r²SCAN_eV": 1.82, "final-state_part_in_r²SCAN_eV": -1.52}], "in_r²SCAN": {"bader_charge_without_and_with_the_hole_e": [-1.27, -1.19], "species'_gain_of_bader_electrons_with_the_hole": 0.67, "correction_for_the_hole's_images_already_included_eV": -0.11}}, {"line": "C 1s", "atom": "C5", "which_is": "C in Hf(NEt2)4, bonded to 3 H and C", "atoms_like_it_with_itself": 8, "bond_lengths_ang": {"H": [1.09, 1.09, 1.1], "C": [1.51]}, "height_over_the_clean_face's_outermost_heavy_atom_ang": 3.1, "binding_energy_eV": {"r²SCAN": 284.71, "RPBE": 284.67, "PBEsol": 284.59}, "shifts": [{"from": "free Hf(NEt2)4's C bonded to 3 H and C", "eV": {"r²SCAN": -0.23, "RPBE": -0.39, "PBEsol": -0.21}, "initial-state_part_in_r²SCAN_eV": 1.93, "final-state_part_in_r²SCAN_eV": -2.16}], "in_r²SCAN": {"bader_charge_without_and_with_the_hole_e": [-0.02, -1.13], "species'_gain_of_bader_electrons_with_the_hole": 0.54, "range_of_the_like_atoms'_initial-state_shifts_from_this_one_eV": [-0.1, 0.27], "correction_for_the_hole's_images_already_included_eV": -0.02}}, {"line": "Ru 3d5/2", "atom": "Ru6", "which_is": "surface Ru bonded to 9 Ru, and to N and Hf of the species", "atoms_like_it_with_itself": 2, "bond_lengths_ang": {"Ru": "2.64 to 2.89", "species N": [2.27], "species Hf": [2.84]}, "height_over_the_clean_face's_outermost_heavy_atom_ang": 0.2, "binding_energy_eV": {"r²SCAN": 279.72, "RPBE": 279.73, "PBEsol": 279.75}, "shifts": [{"from": "the substrate's own line", "eV": {"r²SCAN": -0.28, "RPBE": -0.27, "PBEsol": -0.25}, "initial-state_part_in_r²SCAN_eV": -0.28, "final-state_part_in_r²SCAN_eV": 0.0}], "in_r²SCAN": {"bader_charge_without_and_with_the_hole_e": [-0.07, -0.31], "correction_for_the_hole's_images_already_included_eV": 0.0}}, {"line": "Ru 3d5/2", "atom": "Ru7", "which_is": "surface Ru bonded to H and 9 Ru", "atoms_like_it_with_itself": 4, "bond_lengths_ang": {"H": [1.99], "Ru": "2.55 to 2.72"}, "height_over_the_clean_face's_outermost_heavy_atom_ang": 0.0, "binding_energy_eV": {"r²SCAN": 279.67, "RPBE": 279.68, "PBEsol": 279.7}, "shifts": [{"from": "the substrate's own line", "eV": {"r²SCAN": -0.32, "RPBE": -0.32, "PBEsol": -0.29}, "initial-state_part_in_r²SCAN_eV": -0.28, "final-state_part_in_r²SCAN_eV": -0.04}], "in_r²SCAN": {"bader_charge_without_and_with_the_hole_e": [-0.02, -0.29], "correction_for_the_hole's_images_already_included_eV": 0.0}}, {"line": "Ru 3d5/2", "atom": "Ru8", "which_is": "surface Ru bonded to 9 Ru, and to N of the species", "atoms_like_it_with_itself": 1, "bond_lengths_ang": {"Ru": "2.66 to 2.86", "species N": [2.26]}, "height_over_the_clean_face's_outermost_heavy_atom_ang": 0.2, "binding_energy_eV": {"r²SCAN": 279.76, "RPBE": 279.77, "PBEsol": 279.79}, "shifts": [{"from": "the substrate's own line", "eV": {"r²SCAN": -0.24, "RPBE": -0.23, "PBEsol": -0.2}, "initial-state_part_in_r²SCAN_eV": -0.2, "final-state_part_in_r²SCAN_eV": -0.04}], "in_r²SCAN": {"bader_charge_without_and_with_the_hole_e": [0.02, -0.24], "correction_for_the_hole's_images_already_included_eV": 0.0}}], "agreement_of_the_functionals": {"shifts_whose_sign_they_agree_on": 7, "shifts_whose_sign_they_disagree_on": 0, "other_shifts_within_0.1_eV_of_zero_in_one_or_more": 1, "their_mean_span": "0.14 eV, or 40% of the shifts' mean size"}, "clean_face's_top_atoms'_binding_energies_in_r²SCAN_eV": ["Ru bonded to 9 Ru, 0.0 Å deep: 279.65", "Ru bonded to 12 Ru, 2.0 Å deep: 280.16"], "structure": {"about": "In Å, with z along the outward normal. The atoms with lines are numbered, and the rest of the species and the slab's nearest atoms follow.", "cell_ang": [[13.485, 0.0, 0.0], [-6.743, 11.678, 0.0], [0.0, 0.0, 24.0]], "atoms": ["Hf1 0.00 0.00 0.00", "N2 -0.05 2.15 -0.21", "C3 -3.09 -0.26 0.36", "N4 0.19 -0.07 2.12", "C5 3.39 0.58 0.54", "Ru6 1.26 -0.86 -2.39", "Ru7 3.89 -0.81 -2.60", "Ru8 -1.60 -0.82 -2.41", "C -4.45 -0.90 0.25", "N -1.93 -1.01 -0.19", "C -2.03 -2.43 0.20", "C -2.12 -2.72 1.70", "H -4.65 -1.42 -0.73", "H -4.61 -1.71 0.96", "H -5.23 -0.15 0.38", "H -3.14 0.70 -0.16", "H -2.92 -0.05 1.43", "H -2.92 -2.88 -0.30", "H -1.18 -2.97 -0.21", "H -1.27 -2.29 2.22", "H -3.03 -2.33 2.15", "H -2.11 -3.80 1.84", "C 2.40 -3.50 0.87", "C 1.34 -2.57 0.31", "N 1.76 -1.22 -0.21", "C 3.13 -0.86 0.15", "H 1.94 -4.48 1.01", "H 2.79 -3.18 1.84", "H 3.24 -3.64 0.18", "H 0.86 -3.12 -0.52", "H 0.57 -2.42 1.08", "H 3.88 -1.17 -0.65", "H 3.47 -1.49 0.97", "H 2.69 0.93 1.30", "H 3.36 1.25 -0.33", "H 4.41 0.66 0.93", "C -1.63 4.11 0.22", "C -1.19 2.70 0.56", "C 1.11 3.02 -0.02", "C 1.46 3.47 1.39", "H -0.82 4.84 0.17", "H -2.24 4.15 -0.72", "H -2.36 4.46 0.96", "H -2.05 2.05 0.42", "H -0.93 2.67 1.62", "H 0.96 3.99 -0.60", "H 1.98 2.53 -0.45", "H 1.53 2.60 2.06", "H 2.43 3.97 1.36", "H 0.74 4.17 1.81", "C -0.49 1.42 4.06", "C -0.89 0.42 2.98", "C 1.29 -0.59 2.93", "C 0.94 -1.71 3.90", "H 0.15 0.98 4.82", "H -1.39 1.79 4.56", "H 0.03 2.28 3.64", "H -1.41 -0.42 3.47", "H -1.65 0.89 2.36", "H 1.77 0.22 3.50", "H 2.06 -0.96 2.26", "H 1.83 -2.02 4.45", "H 0.55 -2.59 3.38", "H 0.20 -1.41 4.64", "Ru -1.56 3.91 -2.59", "Ru 1.19 3.90 -2.59", "Ru -4.27 -0.79 -2.60", "Ru -0.21 1.63 -2.41", "Ru -2.89 -3.17 -2.59", "Ru -0.18 -3.16 -2.59", "Ru 2.54 1.54 -2.60", "Ru 5.22 -0.02 -4.63", "Ru 3.86 -2.35 -4.65", "Ru -2.92 1.56 -2.59", "Ru 2.49 -0.01 -4.63", "Ru 2.54 -3.17 -2.62", "Ru 6.55 -0.79 -2.60", "Ru -2.87 -0.01 -4.61", "Ru -1.52 -2.33 -4.62", "Ru 1.15 -2.34 -4.63", "Ru 5.23 -3.15 -2.60", "Ru -0.18 -0.01 -4.56", "Ru 5.22 1.55 -2.60", "Ru 7.89 -3.16 -2.60", "Ru 2.48 -7.80 -2.59", "Ru 3.84 -5.44 -2.60", "Ru 1.16 -5.48 -2.59", "Ru 3.88 3.88 -2.60"]}, "run_times": ["the ground state of a slab in VASP, in PBEsol and then RPBE and then r²SCAN (161 atoms): 7,628 s on 16 vCPUs (Intel Xeon).", "a core hole of a slab in VASP, in PBEsol and then RPBE and then r²SCAN, 8 runs (161 atoms): 5,013 to 8,531 s each on 16 vCPUs (AMD EPYC, Intel Xeon)."]}